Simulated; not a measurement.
{"formula": "Be2TeSe", "space_group": "I-42d", "property": "point defect", "of": {"defect": "Be vacancy"}, "method": {"name": "r²SCAN supercell at one k-point, searched from several starting structures in PBEsol, corrected for its size, and set against HSE06's band edges", "program": "VASP 6.6.1, with our DFT code for the band edges and the permittivity, and pydefect 0.10.1 for the correction", "known_error": "This sort of defect wasn't checked systematically, but donors' levels deeper than 0.1 eV were 0.4 eV from measured ones on average, and anion vacancies' 0.6 eV, and localised holes were up to 0.8 eV too deep; formation energies were 0.5 eV off for Schottky and Frenkel pairs, nearly all in halides, and a like calculation of neutral oxygen vacancies was 0.8 eV off."}, "notes": ["At a charge of 0 or above, the vacancy's holes can bond the anions around it in many ways. So further starting structures brought those anions together, or moved one towards the empty site. The most promising new structures, if any, were also relaxed in r²SCAN, and count where it finds them clearly lower. A still lower one isn't ruled out.", "The remaining notes are on the crystal's structure and ground state.", "The gap in r²SCAN is typically 20 to 30% too narrow, by our tests.", "With spin–orbit coupling a gap in r²SCAN is usually too narrow, so it needn't be nearer the real one than the gap without."], "caution": "Some of these results are doubtful; see the notes after them.", "values": {"host_band_gap_eV": 2.95, "stable_charges": [0, -1, -2], "further_charges_may_be_stable": true, "transition_levels": [{"charges": "0/-1", "above_valence_band_eV": null, "below_conduction_band_eV": null}, {"charges": "-1/-2", "above_valence_band_eV": 1.44, "below_conduction_band_eV": 1.52, "kind": "hole localised at the defect"}], "formation_energy_with_fermi_level_at_valence_band_top_eV": {"0": null, "-1": 2.53, "-2": 3.97}, "formation_energy_with_fermi_level_in_mid_gap_eV": 1.01, "growth_for_these_energies": {"favours_the_defect": "most", "chemical_potentials_from_elements_at_0_K_eV": {"Be": -0.93}, "in_equilibrium_with": ["the phases into which the crystal would decompose, in its place", "elemental Te", "solid BeTe from the Materials Project"]}, "opposite_growth": {"chemical_potentials_from_elements_at_0_K_eV": {"Be": 0.0}, "in_equilibrium_with": ["the phases into which the crystal would decompose, in its place", "elemental Be"], "adds_to_formation_energy_eV": 0.93}, "unpaired_electrons": {"-1": 1, "-2": 0}, "capture_of_a_carrier": {"charge_before": -1, "captures": "electron", "zero_phonon_line_eV": 1.52, "relaxation_energy_eV": 0.21, "mean_phonon_energy_meV": 48, "huang_rhys_factor": 4.4, "classical_barrier_to_nonradiative_capture_eV": 1.98, "emission_peak_if_radiative_eV": 1.3, "emission_width_at_300_K_eV": 0.28}}, "structure": {"cell": {"a": 5.412, "c": 10.811}, "sites": [["Be", "8d", 0.2779, 0.25, 0.125], ["Te", "4a", 0, 0, 0], ["Se", "4b", 0, 0, 0.5]], "relaxed_in": "r²SCAN", "starting_structure": "a calculated one from the Alexandria database"}, "ground_state": {"method": "r²SCAN", "program": "our DFT code", "energy_above_hull_meV_per_atom": 28, "magnetic_order": "none"}, "notes_on_the_results": {"notes": ["Charges from +4 to −2 were calculated, in a supercell of 48 atoms whose images lie 10.1 Å apart. There, at one mean-value k-point, away from Γ, VASP relaxed 31 defect structures with PBEsol, and then, with r²SCAN, the best at each charge that the defect held. A relaxation stops, often at its first step in the second functional, once it is predicted to gain under 4 meV more in the first or 8 meV in the second, and that gain is counted. One that runs out of steps may have up to 50 meV left. The size correction (after Kumagai and Oba) uses a static permittivity of 8.0.", "Aligned by the mean electrostatic potential, HSE06's valence-band top lies 0.31 eV below r²SCAN's, and its conduction-band bottom 0.03 eV above r²SCAN's, whose gap is 2.62 eV with the supercell's settings. These values leave out spin–orbit coupling, which narrows the ground state's gap by 0.19 eV. Unless it is said below, a deep level stays put while those edges move, so its depth changes by that edge's shift.", "The level (0/−1) isn't given: a further hole may well be held like the one before it, but this method can't show how deeply. At the level (−1/−2) the hole is localised on a pair of Te that were 3.78 Å apart. Its energy is taken from the orbital that it empties, in the distorted cell with that orbital filled, since r²SCAN would spread it out, and moves with the valence-band top from r²SCAN to HSE06. It isn't known whether the defect can turn positive.", "At a charge of −2, its 2 nearest Se (at first 2.26 Å away) move about 0.05 Å outwards, and its 2 nearest Te (at first 2.43 Å away) move about 0.05 Å inwards. At a charge of −1 the defect has the localised hole. It is shared by two Te, which close from 3.78 to 3.64 Å and hold 44% and 19% of its orbital.", "These energies put the crystal 28 meV per atom above its competing phases of other formulas, which is within the functional's error, so it is taken as level with them, which narrows the chemical potentials' range or fixes them.", "At a charge of −1 the defect can capture an electron from the conduction-band bottom, which frees 1.52 eV. The atoms then move, by 1.9 amu^½ Å in mass-weighted distance, and give 0.21 eV to phonons, so the emission peaks at 1.30 eV. Of that relaxation, 0.05 eV is the correction for the cell's size, mostly for the ions' polarisation beyond it. The motion and its forces are only those within the cell. By the forces that set off that motion, the phonons' mean energy is 48 meV, and so the Huang–Rhys factor is 4.4. That makes the band 0.24 eV wide at half its height in the cold, and 0.28 eV at 300 K. The two states' parabolas cross 2.0 eV up, which is the classical barrier to capture without light. Any error in HSE06's gap passes into these energies. Stiff modes rule the phonons' mean energy, so the Huang–Rhys factor is a lower bound. In our tests in GaN, this method's emission peaks were 0.15 to 0.9 eV too low.", "These further numbers aren't settled. States at a charge of +2, +1 and 0 aren't counted, since this method can't put a further, loosely held hole on the same footing as the trapped first one. If they are counted, then by r²SCAN's own states, at +4, +3, +2, +1, 0, −1 and −2, without the trapped one, (+2/+1) lies 0.12 eV above the valence-band top, (+1/0) lies 0.39 eV above the valence-band top and (0/−1) lies 0.39 eV above the valence-band top. A carrier in a wide orbital is counted from its band edge there, and moves with it from r²SCAN to HSE06. The energy of so spread a hole depends on the cell. At its one k-point, the perfect crystal's highest filled level lies 0.22 eV below the valence-band top.", "These numbers aren't settled, and are only for information. With the Fermi level at the valence-band top, the formation energy came out at 2.44 eV or less at a charge of 0. A bound isn't a run's energy, but that of the next charge with a weakly bound carrier added.", "With the Fermi level less than 0.97 eV below the conduction-band bottom its energy is below zero, so it would form until it had pushed the Fermi level back.", "HSE06 often makes so wide a gap too narrow, by a few tenths of an eV or, in the widest, by over 2 eV, so levels may lie further from one edge or both than is given, and one just inside the true gap may be missed. The edges' error also passes into the formation energies of charged states, and of those with a shallow or localised carrier."]}, "run_times": {"this_property": ["Our DFT code, r²SCAN single point (8 atoms, 75 k-points): 6 s on 4 vCPUs (Intel Xeon Platinum 8375C).", "Our DFT code, HSE06 single point with band energies (8 atoms, 75 k-points, bands at 1 k-point): 41 s on 16 vCPUs (AMD EPYC).", "Our DFT code, r²SCAN single point with band energies (8 atoms, 147 k-points, bands at 4 k-points): 9 s on 4 vCPUs (AMD EPYC).", "Our DFT code, r²SCAN DFPT Γ-point phonons, permittivity and Born charges with their ground state (8 atoms, 5×5×5 k-mesh, further k-points of its own for the field's response): 16 s on 16 vCPUs (AMD EPYC).", "pydefect, finite-size charge corrections, 36 runs: 2 to 4 s each on 4 vCPUs (AMD EPYC), summing to 84 s.", "Its runs, timed or not, include those on the perfect crystal, and any on an element, but not those behind its hull of competing phases."]}}